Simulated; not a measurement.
{"formula": "MgHgSn2As4", "space_group": "I-4", "property": "point defect", "of": {"defect": "Mn on Sn's site", "site": ["Sn", "2b", 0, 0, 0.5]}, "method": {"name": "r²SCAN+rVV10 supercell at one k-point, searched from several starting structures in PBEsol, corrected for its size, and set against HSE06's band edges", "program": "VASP 6.6.1, with our DFT code for the band edges and the permittivity, and pydefect 0.10.1 for the correction", "known_error": "Twenty-nine levels of Ti to Cu, nearly all in tetrahedral semiconductors, were 0.2 eV from measured ones on average, but both in gaps of over 3.5 eV were 0.8 too high; formation energies were 0.5 eV off for Schottky and Frenkel pairs, nearly all in halides, and a like calculation of neutral oxygen vacancies was 0.8 eV off."}, "notes": ["Charges from +3 to −3 were calculated, in a supercell of 48 atoms whose images lie 11.3 Å apart. There, at one mean-value k-point, away from Γ, VASP relaxed 40 defect structures with PBEsol, and then, with r²SCAN+rVV10, the best at each charge that the defect held. A relaxation stops, often at its first step in the second functional, once it is predicted to gain under 4 meV more in the first or 8 meV in the second, and that gain is counted. One that runs out of steps may have up to 50 meV left. The size correction (after Kumagai and Oba) uses a static permittivity of 15.8 to 17.1 by axis, from our DFT code's perturbation theory with r²SCAN. That functional gives this crystal a direct gap of only 0.19 eV, so the permittivity is a rough one, from a coarse k-mesh that avoids the points of high symmetry. Of two sites it is on the one that is lowest at a charge of +3, by 0.02 eV in PBEsol. Its other charges were started only there, and on another site its levels may differ.", "Where Mn has a partly filled d or f shell, its levels are less sure, since r²SCAN misplaces such a shell.", "Only the nearest neighbours are listed, so longer bonds may be left out.", "The remaining notes are on the crystal's structure and ground state.", "The ground state's two gaps alone don't show whether spin–orbit coupling has inverted the bands."], "caution": "Some of these results are doubtful; see the notes after them.", "values": {"host_band_gap_eV": 0.46, "stable_charges": [0, -1], "further_charges_may_be_stable": true, "transition_levels": [{"charges": "0/-1", "above_valence_band_eV": 0.04, "below_conduction_band_eV": 0.41}], "formation_energy_with_fermi_level_at_valence_band_top_eV": {"0": 1.65, "-1": 1.69, "-2": 2.36}, "formation_energy_with_fermi_level_in_mid_gap_eV": 1.46, "growth_for_these_energies": {"favours_the_defect": "most", "chemical_potentials_from_elements_at_0_K_eV": {"Mn": -0.89, "Sn": -0.16}, "in_equilibrium_with": ["the phases into which the crystal would decompose, in its place", "solid SnAs (structure by analogy)", "solid MnAs from the Materials Project"]}, "unpaired_electrons": {"0": 3, "-1": 4}}, "structure": {"cell": {"a": 6.095, "c": 11.921}, "sites": [["Mg", "2a", 0, 0, 0], ["Hg", "2c", 0, 0.5, 0.25], ["Sn", "2b", 0, 0, 0.5], ["Sn", "2d", 0, 0.5, 0.75], ["As", "8g", 0.2467, 0.2518, 0.8766]], "relaxed_in": "r²SCAN+rVV10", "starting_structure": "a calculated one from the Open Quantum Materials Database"}, "ground_state": {"method": "r²SCAN+rVV10", "program": "our DFT code", "energy_above_hull_meV_per_atom": 13, "magnetic_order": "none"}, "notes_on_the_results": {"notes": ["Aligned by the mean electrostatic potential, HSE06's valence-band top lies 0.15 eV below r²SCAN+rVV10's, and its conduction-band bottom 0.15 eV above r²SCAN+rVV10's, whose gap is 0.16 eV with the supercell's settings. These values leave out spin–orbit coupling, which narrows the ground state's gap by 0.09 eV. Unless it is said below, a deep level stays put while those edges move, so its depth changes by that edge's shift.", "At a charge of 0 the hole has a wide orbital made of the band's own states, so that hole's energy is counted from the valence-band top, and moves with it from r²SCAN to HSE06.", "At a charge of 0, with three unpaired electrons and 83% of the atoms' spin on one Mn, it has 4 As at 2.44 Å, where Sn had 4 As at 2.61 Å. At a charge of −1, with four unpaired electrons and 90% of the atoms' spin on one Mn, it has 4 As at 2.45 Å, where Sn had 4 As at 2.61 Å.", "These energies put the crystal 13 meV per atom above its competing phases of other formulas, which is within the functional's error, so it is taken as level with them, which narrows the chemical potentials' range or fixes them.", "These further numbers aren't settled. A state at a charge of +1 isn't counted, since a carrier is too loosely held for this method to be trusted on its energy. If it is counted, then by r²SCAN+rVV10's own states, at +3, +1, 0, −1, −2 and −3, (+1/0) lies 0.01 eV above the valence-band top. A carrier in a wide orbital is counted from its band edge there, and moves with it from r²SCAN to HSE06. The energy of so spread a hole depends on the cell. At its one k-point, the perfect crystal's highest filled level lies 0.17 eV below the valence-band top.", "With the Fermi level at the valence-band top, the formation energy is 3.49 eV at a charge of +3. By these runs that charge is never stable, and in a larger cell the defect may not keep it.", "The remaining notes are on the crystal's structure and ground state.", "In r²SCAN+rVV10, a gap as narrow as this crystal's is often half the real one, or less."]}, "run_times": {"this_property": ["Our DFT code, r²SCAN single point, 2 runs (8 atoms): 10 s (4×4×4 k-mesh) and 21 s (200 k-points) on 4 vCPUs (Intel Xeon Platinum 8259CL).", "Our DFT code, r²SCAN single point with band energies, 3 runs (8 atoms, 5×5×5 k-mesh): from 15 s (bands at 3 k-points) to 30 s (bands at 97 k-points) on 4 vCPUs (Intel Xeon), summing to 62 s.", "Our DFT code, HSE06 single point (8 atoms, 75 k-points): 71 s on 16 vCPUs (AMD EPYC).", "Our DFT code, HSE06 single point with band energies (8 atoms, 75 k-points, bands at 3 k-points): 2.0 min on 16 vCPUs (AMD EPYC).", "Our DFT code, r²SCAN single point with band energies (8 atoms, 75 k-points, bands at 4 k-points): 12 s on 4 vCPUs (AMD EPYC).", "Our DFT code, r²SCAN DFPT permittivity and Born charges with their ground state (8 atoms, 4×4×4 k-mesh): 3.4 min on 16 vCPUs (AMD EPYC).", "Our DFT code, r²SCAN DFPT Γ-point phonons with their ground state (8 atoms, 4×4×4 k-mesh): 11 min on 16 vCPUs (AMD EPYC).", "pydefect, finite-size charge corrections, 41 runs: 2 to 3 s each on 4 vCPUs, summing to 97 s.", "Its runs, timed or not, include those on the perfect crystal, and any on an element, but not those behind its hull of competing phases."]}}